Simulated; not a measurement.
{"step": "CHCCHCHCC* → CCHCHCC* + CH*", "face": "D0₂₃-ZrAl₃(110)", "about": "Part of a network of reactions for the thermal atomic layer deposition of ZrAl3 on itself. The slab was cut from the crystal at rev-vdW-DF2's lattice (a = 4.007, c = 17.296 Å), and is 8.6 Å thick, with its lowest 57% of atoms held and Al outermost. In rev-vdW-DF2 it had the lowest surface energy of 26 endings of 5 low-index faces that aren't polar, each in its smallest cell, at chemical potentials midway between those of the film's equilibria with its two neighbouring solids. In rev-vdW-DF2's tests of this slab with Cl, CO and an adatom, a finer k-mesh than the energies' moved an energy of adsorption by up to 0.03 eV (1.9%), a wider cell (where the site was the same) by 0.01 eV (0.7%), and more held layers by 0.05 eV (3.6%), where the percentages are of those energies' mean size. The film is taken to be this form of the crystal, though it may grow in another, or be amorphous.", "method": "Plane-wave PAW DFT in our DFT code. rev-vdW-DF2 made the structures and vibrations, from starts that learned potentials proposed, and r²SCAN+rVV10, optB88-vdW and RPBE are single points on those structures. optB88-vdW is close kin to rev-vdW-DF2, so their agreement shows little, and RPBE has no dispersion, so it binds large fragments too weakly. A star marks what is adsorbed. Each fragment is alone in its cell on a clean face, where a film that grows is crowded and rough. Energies are electronic, with no zero-point energy unless they say so. The slab is Al66Zr18, with its lowest 48 atoms held, in a cell of 1.47 nm² by 25 Å, with a dipole correction. Its k-mesh is 2×2 shifted for structures and 3×3 shifted for energies, which are extrapolated from a Gaussian smearing of 0.2 eV. Each energy had a search for lower electronic states. rev-vdW-DF2's also tested for a magnet, and the other methods have spin only where it found one. Wavenumbers are with the slab held still, so by the reduced mass the stretch of a bond to one of its atoms is too low, by up to about half where that atom is much the lighter. Reactants and products are each at their lowest found, and apart, from runs that aren't among those timed here. Atoms count as bonded within 1.22 times the sum of their covalent radii plus 0.1 Å, and hollows of different stacking aren't told apart.", "search": "The learned potential PET-MAD began 18 scans and 40 guesses with the bonds half made, and refined the lowest, which it also tried at 24 other places. Another learned potential climbed from 32 copies of the lowest tops. DFT tried 1 of the lowest paths, and a lower one may exist. Moves between sites and conformers are taken to be faster than the step. One calculator jumped between all these structures, which is the likely cause of any warning on its trajectory's energy.", "known_errors": ["Against 15 barriers of small molecules on Ru, Rh, Ir and NiAl, derived from measurements (three are those of functionals that match molecular beams, one of them RPBE), the mean absolute error was 0.41 eV (46% of the mean size) in rev-vdW-DF2, 0.50 (55%) in r²SCAN+rVV10, 0.35 (39%) in optB88-vdW and 0.16 (18%) in RPBE. On average rev-vdW-DF2 put the 7 from the gas 0.56 eV (77%) too low, the 5 splittings on the surface 0.29 eV (31%) too low and the 3 recombinations 0.28 eV (22%) too high. In rev-vdW-DF2, 29 differences between them of over 0.2 eV (0.87 on average) were 58% off, and 86% had the right sign. So rev-vdW-DF2 missed our pass mark (0.2 eV and 25%, with differences under 50% off and 85% right in sign). RPBE met it. Trends between faces are barely tested. No measured case had a halogen, a precursor or a large ligand, or was on Mo or a silicide.", "A random 162 steps were searched again on PET-MAD alone, about three times as hard and from another seed. In rev-vdW-DF2 its top was over 0.1 eV lower (about 14% of a typical barrier) in 24, and that much higher in 11. Only 10 of the lower ones were converged saddles that lead to the products, and those were at most 0.5 eV lower.", "As a test of the program alone, VASP made r²SCAN+rVV10 single points on the same structures for 1099 steps of smaller fragments without spin. Its barriers differed from our DFT code's by a mean 0.004 eV (0.6% of their mean size), and by at most 0.03."], "outcome": "The top is a saddle that was converged on DFT's forces, with a negative curvature along its mode. DFT relaxations from its two sides gave the structures before and after it. Those could stop at 0.05 eV/Å, so either may be a shelf and no true minimum.", "top_above_the_reactants_eV": {"rev-vdW-DF2": 1.09, "r²SCAN+rVV10": 1.13, "optB88-vdW": 1.03, "RPBE": 1.09, "range": "0.10 eV, 9% of their mean size (0.10 eV without RPBE)"}, "reaction_energy_eV": {"rev-vdW-DF2": 0.16, "r²SCAN+rVV10": -0.11, "optB88-vdW": -0.01, "RPBE": 0.15, "range": "0.27 eV, 251% of their mean size (0.27 eV without RPBE)", "signs": "differ"}, "rates": {"about": "By transition-state theory, at kT/h over the highest in free energy of the top and the two sides, with no tunnelling, diffusion or count of equivalent paths. Where two fragments meet, a constant is per site, and is to be multiplied by both coverages. The adsorbate's atoms vibrate harmonically on a rigid slab, with imaginary modes and those under 50 cm⁻¹ raised to that, which understates the entropy of what is loosely bound.", "°C": [200, 300, 400], "forward": {"rev-vdW-DF2_zero_point_change_to_the_top_eV": -0.07, "rev-vdW-DF2_prefactor_over_the_top_at_300_°C_per_s": "1.4e+13", "log10_rate_constant_per_s": {"rev-vdW-DF2": [2.2, 4.1, 5.5], "r²SCAN+rVV10": [1.8, 3.8, 5.3], "optB88-vdW": [2.9, 4.7, 6.0], "RPBE": [2.2, 4.2, 5.6], "range": [1.1, 0.9, 0.7], "range_without_RPBE": [1.1, 0.9, 0.7]}}, "backward": {"rev-vdW-DF2_zero_point_change_to_the_top_eV": -0.04, "rev-vdW-DF2_prefactor_over_the_top_at_300_°C_per_s": "9.5e+11", "log10_rate_constant_per_s": {"rev-vdW-DF2": [2.5, 4.2, 5.4], "r²SCAN+rVV10": [-0.8, 1.4, 3.0], "optB88-vdW": [1.4, 3.3, 4.6], "RPBE": [2.5, 4.1, 5.3], "range": [3.3, 2.8, 2.4], "range_without_RPBE": [3.3, 2.8, 2.4]}}}, "in_rev-vdW-DF2": {"apart": {"CHCCHCHCC*": "C to 2 Al and 1 Zr (×3); C to 1 Al (×2); C to 1 Al and 1 Zr", "CH*": "C to 2 Al and 2 Zr", "CCHCHCC*": "C to 2 Al and 1 Zr; C to 1 Zr; C to 2 Al and 2 Zr"}, "along_the_path": {"before": {"eV_against_the_top_on_the_structures_mesh": -1.1, "parting_C7–C8_Å": 1.46, "bonded": "C to 2 Al and 1 Zr (×2); C to 1 Al and 1 Zr (×2); C to 1 Al (×2)"}, "top": {"eV_against_the_top_on_the_structures_mesh": 0.0, "parting_C7–C8_Å": 2.32, "bonded": "C to 2 Al and 1 Zr (×3); C to 1 Zr; C to 1 Al"}, "after": {"eV_against_the_top_on_the_structures_mesh": -0.54, "parting_C7–C8_Å": 3.39, "bonded": "C to 2 Al and 1 Zr (×2); C to 1 Zr; C to 2 Al and 2 Zr"}}, "at_the_top": {"bonds_to_the_slab_Å": {"C1–Al(s)": [1.99, 2.0], "C1–Zr(s)": [2.44], "C2–Zr(s)": [2.41], "C5–Al(s)": [2.2], "C7–Al(s)": [2.09, 2.12], "C7–Zr(s)": [2.2], "C8–Al(s)": [1.98, 1.99], "C8–Zr(s)": [2.44]}, "own_bonds_Å": {"C1–C2": 1.38, "C2–C3": 1.39, "C3–H4": 1.1, "C3–C5": 1.46, "C5–H6": 1.1, "C5–C7": 1.42, "C8–H9": 1.1}, "bader_charge_e": -5.02, "bader_charges_e": {"C1": -1.49, "C2": -0.53, "C3": -0.07, "H4": 0.04, "C5": -0.29, "H6": 0.06, "C7": -1.19, "C8": -1.6, "H9": 0.05}, "work_function_eV": {"clean": 4.21, "with_it": 4.12}, "d_band_centre_of_the_bonded_atoms_when_clean_eV": 1.24, "largest_move_of_a_slab_atom_Å": 0.26, "wavenumbers_cm-1": "177i 147 232 273 299 319 347 363 423 462 493 506 529 622 715 728 760 797 913 1059 1149 1255 1305 1467 2998 3019 3032", "structure_Å": "C1 0.00 0.00 0.65; C2 -0.99 0.91 0.95; C3 -1.82 1.28 2.00; H4 -1.72 0.80 2.98; C5 -2.95 2.18 1.80; H6 -3.71 2.22 2.59; C7 -3.08 3.02 0.66; C8 -4.74 4.64 0.69; H9 -4.63 4.53 1.78; Zr(s) -0.89 0.87 -1.45; Al(s) 1.79 0.34 -0.14; Al(s) -0.32 -1.81 -0.13; Al(s) -3.47 1.04 -0.01; Zr(s) -3.76 3.68 -1.33; Al(s) -1.14 3.38 -0.01; Al(s) -6.48 4.17 -0.15; Al(s) -4.29 6.39 -0.14"}}, "run_times": ["a search for a fragment's poses with the learned potential PET-MAD (93 atoms): 609 s on 16 vCPUs (AMD EPYC).", "a search for a step's saddles with the learned potential PET-MAD (93 atoms): 794 s on 16 vCPUs (AMD EPYC).", "rev-vdW-DF2 search for a saddle and its ends in our DFT code, with the learned potential PET-MAD choosing the steps (93 atoms): 386 s on 16 vCPUs (AMD EPYC).", "rev-vdW-DF2 relaxation of a slab in our DFT code (84 atoms): 34 s on 16 vCPUs (Intel Xeon).", "rev-vdW-DF2 single point on a slab in our DFT code, with a search for lower electronic states, 3 runs (84 to 93 atoms): 63 to 272 s each on 16 vCPUs (AMD EPYC, Intel Xeon).", "r²SCAN+rVV10 single point on a slab in our DFT code, with a search for lower electronic states, 2 runs (84 to 93 atoms): 99 to 155 s each on 16 vCPUs (AMD EPYC).", "optB88-vdW single point on a slab in our DFT code, with a search for lower electronic states, 2 runs (84 to 93 atoms): 52 to 56 s each on 16 vCPUs (AMD EPYC).", "RPBE single point on a slab in our DFT code, with a search for lower electronic states, 2 runs (84 to 93 atoms): 31 to 62 s each on 16 vCPUs (AMD EPYC, Intel Xeon).", "searches for saddles and their ends with a learned potential, and not DFT (93 atoms): 25 s on one shared H100.", "rev-vdW-DF2 force constants of an adsorbate by finite differences in our DFT code, 2 runs (93 atoms): 275 to 470 s each on 16 vCPUs (AMD EPYC, Intel Xeon)."]}